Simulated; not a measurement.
{"formula": "Na2Ag2UTe4", "space_group": "C2/m", "property": "Bader charges", "method": {"name": "r²SCAN+rVV10, with Bader's analysis of the density", "program": "our DFT code", "known_error": "In our tests on over 100 crystals, our DFT code's and VASP's mean charges of an element differed by 0.01 e in the median, and by about 0.3 e at most, in perchlorates, where our DFT code's match a calculation with all the electrons."}, "notes": ["Sites are numbered by element in the order of the structure's list, and are given only where an element's atoms differ by 0.05 e or more.", "A Bader charge is not an oxidation state: in a salt it's usually smaller, and in an alloy it also counts how the atoms share the space.", "Our own script averages the atoms' charges, and gives any maximum of the density on a bond between two like atoms of a non-metal or metalloid to those atoms.", "Electrons between the atoms, as in an electride, count as an atom's unless the density has a maximum there.", "The values leave out spin–orbit coupling.", "The remaining notes are on the crystal's structure and ground state.", "A partly filled 5f shell has several states in r²SCAN, and a calculation can end in one that is up to 0.1 eV per atom above the lowest, with another gap and another ranking of the magnetic orders. In our tests, r²SCAN's volumes for metals with moments on uranium ran from 4% too small to 7% too large.", "DFT can miss strong correlation in the 5f bands of uranium, so the real states at the Fermi level may be quite different.", "r²SCAN+rVV10 can give a metal moments that are too large, or that the real one lacks, and can choose the wrong order."], "caution": "The crystal's structure or ground state is in some doubt; see the notes after the results.", "values": {"mean_charges_e": {"Na": 0.86, "Ag": 0.05, "U": 1.74, "Te": -0.89}, "charges_of_unlike_sites_e": {"Te1": -0.79, "Te2": -1.0}, "mean_basin_volumes_Å3": {"Na": 10.6, "Ag": 21.6, "U": 22.4, "Te": 42.4}}, "structure": {"cell": {"a": 15.808, "b": 4.402, "c": 8.14, "beta": 115.1}, "sites": [["Na", "4i", 0.1309, 0, 0.5724], ["Ag", "4i", 0.3123, 0, 0.0035], ["U", "2a", 0, 0, 0], ["Te", "4i", 0.2121, 0, 0.2338], ["Te", "4i", 0.5026, 0, 0.7377]], "relaxed_in": "r²SCAN+rVV10", "starting_structure": "a calculated one from the Alexandria database"}, "ground_state": {"method": "r²SCAN+rVV10", "program": "our DFT code", "energy_above_hull_meV_per_atom": 0, "magnetic_order": "antiferromagnetic"}, "notes_on_the_results": {"notes": ["The remaining notes are on the crystal's structure and ground state.", "The ground state's moments on uranium are the spins alone, without the orbital moments that spin–orbit coupling brings. The real moments on uranium, and their order, may be quite different, and in many such metals they vanish."]}, "run_times": {"this_property": ["Our DFT code, r²SCAN+rVV10 single point with Bader charges (18 atoms, 216 k-points, spin-polarised): 7.6 min on 16 vCPUs (Intel Xeon)."]}}